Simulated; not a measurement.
{"formula": "V2O3", "space_group": "P-1", "property": "magnetic ground state among collinear orders", "method": {"name": "r²SCAN+U (U = 1 eV on V)", "program": "dft", "known_error": "On oxides and halides with a U in our tests, it told rightly whether a magnet has a net moment or is an antiferromagnet in 158 of 184, missed measured ordered moments by 0.3 μB on average, and gave an order to 10 of 11 that really have none. Its competing phases and elements may have used any of our builds. Put on one zero, their energies agreed within 0.13 meV per atom in nine of ten, but about one magnetic run in fifty ended in another state."}, "notes": ["The moments are spins alone, and a site's is that within a sphere whose radius is about 0.4 of its atom's shortest bond.", "A label such as V1 counts that element's sites, in the structure's order.", "In our tests on oxides, the gap in r²SCAN with a U missed measured ones by 0.5 eV on average, and was about as often too wide as too narrow.", "With a U, an order of the d orbitals can distort a crystal far more than it really does."], "caution": "Some of these results are doubtful; see the notes after them.", "structure": {"cell": {"a": 5.074, "b": 5.084, "c": 5.579, "alpha": 90.75, "beta": 116.88, "gamma": 119.15}, "sites": [["V", "1a", 0, 0, 0], ["V", "1g", 0, 0.5, 0.5], ["V", "2i", 0.3848, 0.1937, 0.5726], ["O", "2i", 0.1048, 0.8895, 0.7237], ["O", "2i", 0.1737, 0.7894, 0.275], ["O", "2i", 0.4922, 0.6044, 0.7204]], "relaxed_in": "r²SCAN+U (U = 1 eV on V)", "starting_structure": "a calculated one from the Alexandria database"}, "values": {"magnetic_order": "antiferromagnetic", "kind_of_order_is_decided_in_this_method": true, "net_moment_μB_per_formula_unit": 0.0, "site_moments_μB": {"V1": [1.52, -1.52], "V2": [1.49, -1.49], "V3": [1.46, -1.46]}, "list_of_orders": [{"order": "parallel spins", "energy_meV_per_magnetic_atom": 0}, {"order": "spins opposed in none of the V–V pairs at 2.76 Å, all at 2.98 Å, none at 3.05 Å and all at 3.78 Å", "energy_meV_per_magnetic_atom": 0.4}, {"order": "spins opposed in none of the V–V pairs at 2.76 Å, 1/3 at 2.98 Å, 1/3 at 3.05 Å and 1/3 at 3.78 Å", "energy_meV_per_magnetic_atom": 7.7}, {"order": "spins opposed in none of the V–V pairs at 2.76 Å, 1/3 at 2.98 Å, 2/3 at 3.05 Å and 1/3 at 3.78 Å", "energy_meV_per_magnetic_atom": 10.3}, {"order": "spins opposed in all of the V–V pairs at 2.76 Å, 2/3 at 2.98 Å, 2/3 at 3.05 Å and 1/3 at 3.78 Å", "energy_meV_per_magnetic_atom": 10.4}, {"order": "the ground state's order (spins opposed in none of the V–V pairs at 2.76 Å, 2/3 at 2.98 Å, 2/3 at 3.05 Å and 2/3 at 3.78 Å)", "energy_meV_per_magnetic_atom": 17.1}]}, "ground_state": {"method": "r²SCAN+U", "program": "dft", "energy_above_hull_meV_per_atom": 62}, "notes_on_the_results": {"notes": ["By their coarse meshes of k-points, the list's energies can be several meV off.", "The crystal's relaxation began in space group R-3 with 10 atoms in the primitive cell, and didn't keep that symmetry.", "The crystal lies 62 meV per atom above another structure of this formula, a measured one (COD 1532125) in space group C2/c.", "Spins are parallel out to 2.94 Å, and opposed in all of the V2–V3 pairs at 2.96 Å and in all at 2.99 Å. The spins form alternating (1 1 −1) layers, 2.6 Å apart.", "This is the lowest state found from 14 collinear starts. The list's distances and energies, per V, are from rougher runs with fewer k-points, on the structure relaxed from parallel spins. With the two compared states relaxed and with the full k-points, this state lies 9.5 meV per V below parallel spins. The list leaves out further states, from +11.1 up. In the list, the state at 0 is a metal.", "This order ends lower than in the list, after a relaxation that strains the crystal by up to 1.1% and shifts atoms by up to 0.05 Å.", "The electrons with a U may settle in several states, and this is the lowest that a search found in this cell. The orbitals with a U have less symmetry than the starting structure, and the atoms were free to follow."]}}